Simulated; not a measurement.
{"material": "amorphous SiO₂/largely crystalline HfO₂ with an oxide layer of 50% La and 50% Mo", "family": "dipole layers between amorphous silica and largely crystalline hafnia", "design": {"dopant": "La", "codopant": "Mo", "share": 50}, "added_cations_1e14_per_cm2": {"La": 3.63, "Mo": 3.63}, "method": "Learned potentials made this structure. NEP89 quenched the two films, and PET-MAD relaxed them, and then, with every mass set to 25 u, melted the middle of the stack at 5000 K, held it at 3200 K for 4.5 ps, cooled it to 1400 K in 9 ps and then to 100 K, and relaxed it. r²SCAN at 500 eV (PAW, Γ point, dipole correction) then relaxed it for up to 12 steps, towards 0.12 eV/Å. Atoms tagged 0 stayed where the potentials put them, and those tagged 2 moved as one body. The undoped stacks' and crystalline oxides' values were calculated beforehand in the DFT code, with the same PAW files. A threshold shift is the vacuum step of a blank, which is the same stack with a layer of HfO₂, less this stack's.", "check_against_measurements": "This method missed its check: for six elements, differences between mean shifts were 0.32 V off, where 0.25 was allowed and predicting no change gives 0.44. That supports a large change's direction, and not its size. The other quantities are unchecked. No measured shift was compared for Mo.", "limits": "There is no silicon channel, gate metal or fixed charge, and the layer was put at the interface by hand. The potentials have no explicit long-range electrostatics. PET-MAD's energies favour large dipoles more than r²SCAN's do, so it probably exaggerates differences between layers. The slab's free faces can set its gap. The melt's height is fixed by an assumed volume for each oxide, which the added thickness mostly repeats.", "note": "This is one small glass. Its step scatters from glass to glass by 0.6 to 1.2 V, depending on the layer, so only the mean of many is a prediction. A state's shares are as the DFT code divides it among the atoms, and another division would give other shares.", "zero_of_the_shifts": "The blank only adds HfO₂ to HfO₂, which should shift nothing, yet its vacuum step lies 0.26 ± 0.05 V from that of the stack with no layer, for an unknown cause. So the zero of these shifts is unsure by about that much, and those from the blank were mostly more negative than the measured ones.", "threshold_shift_of_all_cells_V": {"mean": -0.446, "standard_error": 0.066, "cells": 127, "mean_from_the_stack_with_no_layer": -0.179}, "r2SCAN": {"vacuum_step_hafnia_less_silica_eV": -1.407, "slab_gap_eV": 2.488, "highest_filled_state_shares": {"O": 0.95, "Si": 0.03, "Hf": 0.0, "Mo": 0.0, "La": 0.02}, "lowest_empty_state_shares": {"O": 0.36, "Si": 0.01, "Hf": 0.02, "Mo": 0.59, "La": 0.01}, "threshold_shift_V": 0.673, "largest_force_left_eV_per_angstrom": 0.512, "dopants": {"La": {"effective_coordination_number": 5.69, "oxygen_bond_angstrom": 2.435, "share_of_its_oxygens_on_Si": 0.32, "share_of_its_oxygens_on_Hf": 0.48}, "Mo": {"effective_coordination_number": 3.92, "oxygen_bond_angstrom": 1.78, "share_of_its_oxygens_on_Si": 0.06, "share_of_its_oxygens_on_Hf": 0.47}}, "Si_O_Si_bridges": 45, "oxygens_on_one_Si": 6, "O_O_bonds": 0}, "structure_from_the_learned_potentials": {"cell_angstrom": [10.5, 10.5, 30.0], "elements": "O O Si O O O O O O O Si O O O Si Si O O Si Si O O Si Si O O Si O Si Si O Si Si Si Si Si O Si Si O Si O Si O O O O O Si O O O O O O Si O O O O O O O Si O O Si O O O O O O Hf Hf Hf O O O Hf O O O O O Hf O O O Hf Hf Hf O O O Hf O O O O O Hf O O O O O O O Hf O O O O Hf O Hf O O Hf Hf O O O Hf O O O O O Hf O Hf Hf Hf Hf O Hf O O O Hf O Hf O O O O O Mo Mo O O La O O La O O O Mo O O La Mo O La O O O", "tags": "10100010110100101111011010000011100011111111101011110000100000100001011122112221211122111112122221211212212122121111121221112222222111121112222111111111111111111111111111", "positions_angstrom": [[8.456, 8.87, 9.971], [10.096, 2.97, 6.054], [1.189, 9.681, 11.238], [10.276, 7.886, 8.178], [8.275, 9.634, 7.534], [0.673, 5.413, 7.296], [8.167, 4.724, 10.391], [6.567, 9.819, 5.389], [1.123, 6.263, 9.739], [1.198, 0.463, 12.2], [7.968, 6.648, 6.403], [8.38, 0.032, 12.054], [10.433, 0.871, 7.599], [6.603, 4.826, 8.395], [6.401, 7.183, 11.997], [10.237, 1.318, 6.044], [4.506, 3.483, 13.138], [8.729, 9.218, 15.045], [7.935, 1.58, 11.791], [2.212, 5.492, 10.704], [8.426, 7.992, 5.548], [3.858, 2.068, 11.068], [5.092, 2.851, 11.806], [3.906, 7.888, 7.953], [3.545, 6.429, 10.76], [9.047, 0.356, 5.42], [1.273, 0.52, 8.43], [5.052, 3.951, 6.574], [8.095, 9.594, 5.921], [8.754, 8.41, 8.486], [5.657, 3.983, 10.766], [3.825, 8.002, 10.919], [3.164, 2.631, 9.715], [2.573, 0.771, 5.89], [4.541, 2.48, 7.025], [5.128, 10.182, 6.055], [2.517, 8.789, 11.464], [7.35, 5.215, 14.192], [8.747, 9.031, 11.529], [7.776, 8.005, 12.301], [6.634, 5.002, 9.999], [5.104, 8.162, 11.941], [9.801, 3.675, 12.937], [2.661, 4.146, 9.903], [1.794, 5.269, 12.225], [2.347, 10.496, 7.326], [6.366, 1.816, 12.016], [4.578, 6.407, 7.805], [9.203, 3.549, 10.045], [10.213, 3.745, 11.337], [6.399, 6.507, 10.533], [8.471, 2.102, 10.343], [7.896, 7.128, 7.972], [5.435, 1.147, 6.736], [3.135, 2.264, 6.229], [9.962, 4.317, 7.017], [0.464, 3.345, 13.978], [4.354, 2.448, 8.631], [2.32, 7.533, 7.715], [6.473, 6.124, 6.046], [8.878, 5.3, 6.293], [1.109, 0.936, 5.209], [4.146, 8.547, 9.42], [0.96, 6.769, 8.19], [9.624, 3.639, 8.463], [4.681, 8.892, 6.94], [5.628, 5.337, 7.197], [1.864, 1.813, 9.202], [3.78, 10.468, 5.13], [10.339, 8.846, 11.813], [8.851, 4.918, 13.569], [0.968, 9.97, 9.642], [5.741, 5.673, 22.859], [6.996, 2.171, 24.44], [8.556, 3.86, 19.538], [5.956, 2.186, 20.717], [8.464, 5.675, 23.046], [5.742, 2.172, 22.858], [5.704, 0.422, 24.815], [3.323, 7.561, 19.461], [5.702, 7.428, 24.815], [1.887, 7.458, 20.984], [2.158, 9.216, 19.164], [8.974, 7.619, 17.391], [0.449, 3.924, 24.807], [9.58, 7.423, 23.333], [9.98, 5.583, 19.055], [9.887, 7.312, 21.159], [9.832, 3.948, 21.175], [3.452, 0.33, 19.551], [5.42, 6.426, 16.872], [6.998, 9.17, 24.44], [7.405, 9.051, 19.195], [3.216, 2.174, 23.054], [5.744, 9.168, 22.857], [9.579, 3.923, 23.332], [0.45, 0.423, 24.807], [9.873, 9.192, 19.363], [8.466, 9.172, 23.046], [4.641, 4.036, 21.016], [7.477, 5.67, 19.157], [4.328, 7.426, 23.345], [7.103, 0.398, 20.939], [8.146, 7.422, 24.863], [2.891, 3.924, 24.867], [4.589, 7.386, 21.147], [5.703, 3.926, 24.815], [1.277, 3.891, 16.994], [8.143, 3.923, 24.859], [1.741, 9.172, 24.44], [6.358, 8.344, 16.522], [0.449, 7.423, 24.807], [2.169, 5.94, 19.034], [4.588, 0.402, 21.25], [8.616, 7.418, 19.592], [7.139, 3.935, 20.986], [0.634, 2.194, 20.791], [0.492, 5.667, 22.851], [7.387, 2.181, 19.205], [1.742, 5.671, 24.439], [6.998, 5.673, 24.44], [3.633, 7.77, 17.152], [4.686, 9.24, 19.261], [9.912, 2.141, 19.217], [9.579, 0.424, 23.334], [3.214, 9.176, 23.054], [2.89, 0.424, 24.869], [3.215, 5.675, 23.053], [0.489, 2.171, 22.852], [8.145, 0.422, 24.862], [4.33, 0.424, 23.346], [9.824, 0.444, 21.214], [8.562, 0.402, 19.514], [0.785, 9.214, 20.73], [6.032, 9.13, 20.759], [4.33, 3.926, 23.343], [7.153, 7.384, 21.047], [6.002, 5.681, 20.705], [1.305, 6.476, 15.607], [0.491, 9.169, 22.852], [8.462, 2.172, 23.046], [1.743, 2.173, 24.439], [2.888, 7.424, 24.868], [0.84, 5.674, 20.629], [3.383, 7.775, 14.221], [4.62, 1.972, 19.206], [4.882, 6.132, 18.867], [7.356, 5.886, 15.685], [6.402, 6.03, 13.17], [2.5, 7.85, 15.66], [8.034, 8.987, 16.626], [1.532, 9.323, 15.539], [2.236, 1.538, 18.207], [3.457, 4.016, 18.819], [10.409, 1.348, 16.282], [1.805, 3.789, 20.48], [0.036, 0.439, 14.042], [8.34, 0.044, 17.379], [1.881, 0.582, 20.831], [4.143, 5.616, 15.755], [6.887, 3.26, 16.42], [8.502, 3.647, 17.191], [6.838, 3.675, 14.61], [2.735, 4.471, 14.085], [1.402, 2.131, 16.72], [5.673, 4.192, 17.314], [9.93, 5.558, 16.633], [2.445, 1.943, 15.35], [8.833, 2.298, 12.982], [6.446, 1.645, 16.453]]}, "structure_after_r2SCAN": {"cell_angstrom": [10.5, 10.5, 30.0], "elements": "O O Si O O O O O O O Si O O O Si Si O O Si Si O O Si Si O O Si O Si Si O Si Si Si Si Si O Si Si O Si O Si O O O O O Si O O O O O O Si O O O O O O O Si O O Si O O O O O O Hf Hf Hf O O O Hf O O O O O Hf O O O Hf Hf Hf O O O Hf O O O O O Hf O O O O O O O Hf O O O O Hf O Hf O O Hf Hf O O O Hf O O O O O Hf O Hf Hf Hf Hf O Hf O O O Hf O Hf O O O O O Mo Mo O O La O O La O O O Mo O O La Mo O La O O O", "tags": "10100010110100101111011010000011100011111111101011110000100000100001011122112221211122111112122221211212212122121111121221112222222111121112222111111111111111111111111111", "positions_angstrom": [[8.488, 8.891, 9.968], [10.096, 2.97, 6.054], [1.224, 9.698, 11.194], [10.276, 7.886, 8.178], [8.275, 9.634, 7.534], [0.673, 5.413, 7.296], [8.15, 4.688, 10.421], [6.567, 9.819, 5.389], [1.126, 6.278, 9.739], [1.272, 0.542, 12.053], [7.968, 6.648, 6.403], [8.389, 0.068, 12.01], [10.433, 0.871, 7.599], [6.603, 4.826, 8.395], [6.453, 7.199, 11.892], [10.237, 1.318, 6.044], [4.574, 3.505, 13.138], [8.72, 9.524, 14.682], [7.923, 1.602, 11.736], [2.219, 5.504, 10.683], [8.426, 7.992, 5.548], [3.84, 2.105, 11.07], [5.097, 2.872, 11.784], [3.906, 7.888, 7.953], [3.558, 6.437, 10.771], [9.047, 0.356, 5.42], [1.273, 0.52, 8.43], [5.052, 3.951, 6.574], [8.095, 9.594, 5.921], [8.754, 8.41, 8.486], [5.627, 4.022, 10.748], [3.846, 8.014, 10.905], [3.156, 2.643, 9.706], [2.573, 0.771, 5.89], [4.541, 2.48, 7.025], [5.128, 10.182, 6.055], [2.535, 8.792, 11.448], [7.412, 5.274, 14.059], [8.78, 9.063, 11.526], [7.821, 8.003, 12.272], [6.636, 5.009, 9.988], [5.173, 8.192, 11.853], [9.84, 3.703, 12.852], [2.666, 4.167, 9.871], [1.777, 5.273, 12.195], [2.347, 10.496, 7.326], [6.354, 1.816, 11.947], [4.578, 6.407, 7.805], [9.198, 3.538, 10.021], [10.255, 3.747, 11.26], [6.449, 6.552, 10.418], [8.476, 2.089, 10.287], [7.896, 7.128, 7.972], [5.435, 1.147, 6.736], [3.135, 2.264, 6.229], [9.962, 4.317, 7.017], [0.504, 3.28, 13.863], [4.354, 2.448, 8.631], [2.32, 7.533, 7.715], [6.473, 6.124, 6.046], [8.878, 5.3, 6.293], [1.109, 0.936, 5.209], [4.146, 8.559, 9.406], [0.96, 6.769, 8.19], [9.624, 3.639, 8.463], [4.681, 8.892, 6.94], [5.628, 5.337, 7.197], [1.858, 1.817, 9.2], [3.78, 10.468, 5.13], [10.373, 8.908, 11.823], [8.969, 4.997, 13.508], [0.983, 9.934, 9.6], [5.948, 6.126, 22.339], [7.202, 2.624, 23.92], [8.775, 4.346, 18.996], [6.086, 2.659, 20.183], [8.671, 6.128, 22.526], [5.948, 2.625, 22.338], [5.91, 0.875, 24.295], [3.476, 8.014, 18.987], [5.909, 7.881, 24.295], [2.074, 7.918, 20.51], [2.297, 9.687, 18.672], [9.063, 8.039, 16.936], [0.656, 4.377, 24.287], [9.787, 7.876, 22.813], [10.112, 6.038, 18.59], [10.083, 7.792, 20.65], [10.034, 4.374, 20.656], [3.584, 0.779, 19.137], [5.599, 6.705, 16.5], [7.204, 9.623, 23.92], [7.539, 9.439, 18.632], [3.423, 2.627, 22.535], [5.951, 9.621, 22.337], [9.785, 4.376, 22.812], [0.656, 0.876, 24.288], [10.015, 9.656, 18.838], [8.672, 9.625, 22.527], [4.84, 4.464, 20.53], [7.611, 6.14, 18.635], [4.535, 7.879, 22.825], [7.296, 0.898, 20.304], [8.352, 7.874, 24.343], [3.097, 4.376, 24.347], [4.788, 7.854, 20.654], [5.909, 4.379, 24.296], [1.226, 4.272, 16.596], [8.35, 4.376, 24.339], [1.947, 9.625, 23.92], [6.371, 8.695, 16.124], [0.655, 7.876, 24.288], [2.306, 6.396, 18.566], [4.814, 0.858, 20.746], [8.786, 7.84, 19.098], [7.335, 4.336, 20.414], [0.873, 2.608, 20.255], [0.698, 6.12, 22.331], [7.442, 2.694, 18.468], [1.949, 6.124, 23.919], [7.204, 6.126, 23.92], [3.749, 8.107, 16.762], [4.825, 9.697, 18.786], [10.021, 2.57, 18.729], [9.786, 0.877, 22.814], [3.42, 9.629, 22.534], [3.096, 0.877, 24.35], [3.421, 6.128, 22.533], [0.695, 2.624, 22.333], [8.352, 0.875, 24.342], [4.536, 0.877, 22.826], [10.021, 0.892, 20.681], [8.768, 0.827, 18.945], [0.943, 9.649, 20.235], [6.21, 9.58, 20.229], [4.537, 4.379, 22.823], [7.341, 7.834, 20.553], [6.184, 6.122, 20.206], [1.455, 6.696, 15.216], [0.697, 9.622, 22.332], [8.668, 2.626, 22.526], [1.949, 2.626, 23.919], [3.095, 7.876, 24.348], [1.014, 6.115, 20.144], [3.612, 7.935, 13.922], [4.717, 2.411, 18.721], [5.023, 6.549, 18.465], [7.418, 6.252, 15.36], [6.44, 5.951, 12.958], [2.634, 8.072, 15.287], [8.016, 9.378, 16.266], [1.646, 9.526, 15.113], [2.121, 2.152, 18.231], [3.562, 4.476, 18.304], [10.521, 1.472, 16.118], [1.994, 4.266, 20.07], [0.084, 0.596, 13.878], [8.328, 0.523, 16.875], [2.091, 0.95, 20.514], [4.206, 5.762, 15.644], [6.954, 3.288, 16.479], [8.723, 4.055, 16.808], [6.971, 3.816, 14.66], [2.808, 4.519, 14.028], [1.346, 2.489, 16.594], [5.847, 4.507, 17.109], [9.906, 5.942, 16.089], [2.604, 2.207, 15.445], [8.799, 2.388, 12.895], [6.143, 1.822, 16.229]]}, "run_times": ["melt and quench of 2 cells with the learned potential PET-MAD, 64 runs (170 atoms): 2,538 to 6,444 s each on 4 vCPUs (AMD EPYC, Intel Xeon).", "r²SCAN relaxation, 128 runs (170 atoms): 143 to 1,009 s each on 16 vCPUs (AMD EPYC, Intel Xeon).", "HSE06 single point, 4 runs (170 atoms): 505 to 1,265 s each on 16 vCPUs (AMD EPYC, Intel Xeon)."]}